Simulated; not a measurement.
{"formula": "Cu2CdSiSeS3", "space_group": "Cm", "property": "point defect", "of": {"defect": "S vacancy", "site": ["S", "2a", 0.8945, 0, 0.7394]}, "method": {"name": "DD-RSH-CAM supercell at one k-point, with the atoms held where r²SCAN left them after a search in PBEsol, and corrected for its size", "program": "VASP 6.6.1, with our DFT code for the band gap and the permittivities, and pydefect 0.10.1 for the correction", "known_error": "Seven anion vacancies' levels were 0.2 eV from measured ones on average."}, "notes": ["Only the nearest neighbours are listed, so longer bonds may be left out.", "The remaining notes are on the crystal's structure and ground state.", "r²SCAN puts Cu's and Ag's filled d levels too high, so such a compound's gap is typically 0.6 to 1.1 eV too narrow, and can close."], "caution": "Some of these results are doubtful; see the notes after them.", "structure": {"cell": {"a": 7.823, "b": 7.805, "c": 6.473, "beta": 126.49}, "sites": [["Cu", "4b", 0, 0.2357, 0], ["Cd", "2a", 0.4908, 0, 0.4784], ["Si", "2a", 0.9813, 0, 0.4806], ["Se", "2a", 0.3443, 0, 0.7537], ["S", "2a", 0.8945, 0, 0.7394], ["S", "4b", 0.3595, 0.2823, 0.2265]], "relaxed_in": "r²SCAN", "starting_structure": "a calculated one from the Open Quantum Materials Database"}, "values": {"host_band_gap_eV": 2.66, "stable_charges": [2, 0, -1], "transition_levels": [{"charges": "+2/0", "above_valence_band_eV": 0.6, "below_conduction_band_eV": 2.06}, {"charges": "0/-1", "above_valence_band_eV": 2.56, "below_conduction_band_eV": 0.11}]}, "ground_state": {"method": "r²SCAN", "program": "our DFT code", "energy_above_hull_meV_per_atom": 14, "magnetic_order": "none"}, "notes_on_the_results": {"notes": ["Charges from +2 to −2 were calculated, in a supercell of 48 atoms whose images lie 10.1 Å apart. There, at one mean-value k-point, away from Γ, VASP relaxed 15 defect structures with PBEsol, and then, with r²SCAN, the best at each charge that the defect held. A relaxation stops, often at its first step in the second functional, once it is predicted to gain under 4 meV more in the first or 8 meV in the second, and that gain is counted. One that runs out of steps may have up to 50 meV left. The size correction (after Kumagai and Oba) uses a static permittivity of 9.2 to 10.3 by axis. Of two sites it is on the one that is lowest at a charge of +2, by 0.24 eV in PBEsol. Its other charges were started only there, and on another site its levels may differ.", "VASP then ran DD-RSH-CAM on five of the defect's structures and on the perfect cell, with the atoms held. Those are the states that were stable in r²SCAN or might become so, and the hybrid hasn't tested any other charge. The valence-band top is the perfect cell's highest level, moved by r²SCAN's step from its k-point to the true top, and the gap of 2.7 eV is DD-RSH-CAM's by our DFT code. DD-RSH-CAM's share of exact exchange falls from 100% at short range to 14% at long range, which is the inverse of the crystal's electronic permittivity, and is half way between at 0.4 Å. In our tests DD-RSH-CAM gives Cu₂O its measured gap, but makes those of CuCl, CuBr and CuI 0.5 to 0.8 eV too wide.", "As the Fermi level rises through the gap, the defect's charge goes from +2 to 0, then −1. (+2/0) lies 0.60 eV above the valence-band top and 2.06 eV below the conduction-band bottom. It takes more than one electron at once (negative U), and there the charge +1 lies 0.72 eV higher. (0/−1) lies 2.56 eV above the valence-band top and 0.11 eV below the conduction-band bottom.", "Counting from the valence-band top, the study from r²SCAN's energies, in HSE06's gap of 2.1 eV, has (+2/0) at 0.39 eV; (0/−1) at 2.03 eV. That puts (+2/0) 1.69 eV and (0/−1) 0.06 eV below HSE06's conduction-band bottom.", "At a charge of +2, one Si atom nearby moves 1.0 Å away from the site, and then has 2 S at 2.10 Å and 1 Se at 2.24 Å. At a charge of 0, its nearest Si (at first 2.15 Å away) moves about 0.2 Å inwards, its 2 nearest Cu (at first 2.29 Å away) move about 0.6 Å outwards, and its nearest Cd (at first 2.55 Å away) moves about 0.75 Å inwards. At a charge of −1, with one unpaired electron and 49% of the atoms' spin on one Cd and one Si, one Cd atom nearby moves 1.6 Å towards the site, and then has 1 Si at 2.70 Å, 2 Cu at 2.82 to 2.86 Å and 1 Se at 3.26 Å.", "At a charge of +2, DD-RSH-CAM leaves a force of 0.9 eV/Å, net of any in the perfect cell, on an atom, so that state might gain up to some tenths of an eV by relaxing.", "The level (0/−1) lies so near the conduction-band bottom that the charge −1 may not be stable."]}, "run_times": {"this_property": ["Our DFT code, r²SCAN DFPT permittivity and Born charges with their ground state (8 atoms, 128 k-points, further k-points of its own for the field's response): 59 s on 16 vCPUs (AMD EPYC).", "Our DFT code, RPA@r²SCAN dielectric matrix at one q-point with its ground state (8 atoms, 4 k-points, 663 empty bands, 150 eV screening cutoff): 21 s on 16 vCPUs (AMD EPYC).", "Our DFT code, DD-RSH-CAM single point (8 atoms, 100 k-points): 72 s on 16 vCPUs (AMD EPYC).", "Our DFT code, DD-RSH-CAM's screened stand-in single point with band energies (8 atoms, 100 k-points, bands at 3 k-points): 1.7 min on 16 vCPUs (AMD EPYC).", "Our DFT code, r²SCAN single point (8 atoms, 60 k-points): 7 s on 4 vCPUs (AMD EPYC 9R45).", "Our DFT code, HSE06 single point with band energies (8 atoms, 100 k-points, bands at 3 k-points): 95 s on 16 vCPUs (AMD EPYC).", "Our DFT code, r²SCAN single point with band energies (8 atoms, 128 k-points, bands at 4 k-points): 14 s on 4 vCPUs (AMD EPYC).", "Our DFT code, r²SCAN DFPT Γ-point phonons, permittivity and Born charges with their ground state (8 atoms, 128 k-points, further k-points of its own for the field's response): 3.9 min on 16 vCPUs (Intel Xeon).", "pydefect, finite-size charge corrections, 19 runs: 2 to 4 s each on 4 vCPUs (AMD EPYC), summing to 51 s.", "Its runs, timed or not, include those on the perfect crystal, and the semilocal search for the defect's structures."]}}